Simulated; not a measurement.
{"formula": "YCu7O12", "space_group": "Im-3", "property": "surface energy and band edges", "of": {"face": "(2 1 1)", "terminations": ["O, with O at 0.55 Å beneath it as cut", "O, with O at 0.64 Å beneath it as cut"]}, "method": {"name": "r²SCAN on a slab", "program": "dft", "known_error": "Magnets with a gap are untested, and on ten faces of other crystals ionisation energies were on average 0.8 eV too low in r²SCAN and 0.4 eV off in HSE06, and up to 1.7 and 1.1 too low."}, "notes": ["The slab was started in the crystal's magnetic order, and no other was tried at the face.", "The moments are sizes, for each element's outermost atoms, however deep those lie. Each is within a sphere whose radius is about 0.4 of its atom's shortest bond, so a change in that bond at the face changes the value by that alone.", "The cut isn't flat, but goes round some atoms.", "The cut breaks 15.6 Cu–O (1.85 to 1.94 Å) and 9.4 Y–O (2.54 Å) bonds per nm², for the two new faces together.", "The slab's two sides differ, so its energy and stress are their means, and any pair of numbers is in the order of the terminations.", "The slab's atoms weren't shaken in DFT, so any distortion that orders the orbitals at the face may have been missed. In our tests with a U on six faces whose ions have a choice of orbitals, shaking lowered two surface energies, by 12 and 23%.", "The slab is bare and stoichiometric. A learned potential (PET-OMat) chose its cut and starting positions, from which r²SCAN relaxed it, with its middle held. A reconstruction may have been missed.", "The remaining notes are on the crystal's structure and ground state.", "r²SCAN can choose the wrong magnetic order, or give one to a crystal that really has none."], "caution": "Some of these results are doubtful; see the notes after them.", "structure": {"cell": {"a": 7.227}, "sites": [["Y", "2a", 0, 0, 0], ["Cu", "6b", 0, 0.5, 0.5], ["Cu", "8c", 0.25, 0.25, 0.25], ["O", "24g", 0, 0.1691, 0.3075]], "relaxed_in": "r²SCAN", "starting_structure": "a calculated one from the Materials Project", "slab": {"atoms": 240, "thickness_A": 17.7, "surface_cell": {"a": 10.22, "b": 12.52, "gamma": 90.0}}}, "values": {"mean_surface_energy_J_per_m2": 1.43, "ionisation_energy_eV": [5.76, 7.25], "electron_affinity_eV": [5.31, 6.8], "mean_tensile_surface_stress_averaged_over_directions_N_per_m": 0.7, "outer_atoms_move_out_from_slab_middle_A": [{"O": 0.2}, {"O": -0.37}], "moment_within_spheres_of_topmost_atoms_μB": [{"Cu": {"least": 0.34, "greatest": 0.64}}, {"Cu": 0.04}], "their_moment_within_spheres_in_the_crystal_μB": [{"Cu": {"least": 0, "greatest": 0.76}}, {"Cu": {"least": 0, "greatest": 0.76}}]}, "ground_state": {"method": "r²SCAN", "program": "dft", "energy_above_hull_meV_per_atom": 24, "magnetic_order": "antiferromagnetic"}, "notes_on_the_results": {"notes": ["Those differ slightly, which adds to the error of any difference between the runs, and can by itself fail a check.", "Relaxing forms new Cu–O bonds of 2.05 Å in place of severed ones.", "The slab has a gap of at most 0.2 eV. That may be because its faces have states of their own or charge passes between them, but also because its d or f electrons have filled other orbitals than in the crystal, so all its values are doubtful.", "HSE06 wasn't run on this slab, and so gives no band edges, but it gives the crystal a gap of 1.88 eV.", "Another cut of this face gives 1.4 J/m², as the mean of its two sides.", "The remaining notes are on the crystal's structure and ground state.", "Without a U, the gap in r²SCAN of a compound with moments on an open d shell can be several times too narrow."]}, "run_times": {"this_property": ["The learned potential PET-OMat, first guess at the structure, which DFT may not use (40 atoms): 10 s on 4 vCPUs (AMD EPYC).", "The learned potential PET-OMat, screening and relaxations of candidate slabs, 5 runs: from 12 s (at most 96 atoms) to 3.2 min (at most 96 atoms, 2 faces) on 16 vCPUs (AMD EPYC), summing to 11 min.", "r²SCAN single point, 23 runs (spin-polarised): from 29 s (40 atoms, 84 k-points) to 40 min (120 atoms, 48 k-points, cell with vacuum) on 16 vCPUs, summing to 3.3 h.", "r²SCAN single point, 8 runs (spin-polarised, cell with vacuum): from 19 min (120 atoms, 48 k-points) to 85 min (240 atoms, 30 k-points) on 32 vCPUs, summing to 5.2 h.", "r²SCAN relaxation in a fixed cell, 14 runs (spin-polarised, cell with vacuum): from 2.9 min (80 atoms, 12 k-points, 5 steps) to 20 min (160 atoms, 6 k-points, 10 steps) on 16 vCPUs (AMD EPYC), summing to 2.7 h.", "r²SCAN relaxation in a fixed cell, 3 runs (12 k-points, spin-polarised, cell with vacuum): from 19 min (160 atoms, 10 steps) to 70 min (240 atoms, 11 steps) on 32 vCPUs, summing to 2.2 h.", "r²SCAN single point with band energies, 4 runs (spin-polarised): from 15 s (40 atoms, 54 k-points, bands at 1 k-point) to 23 min (120 atoms, 48 k-points, bands at 17 k-points, cell with vacuum) on 16 vCPUs (AMD EPYC), summing to 44 min.", "r²SCAN single point with band energies (40 atoms, 3×3×3 k-mesh, bands at 1 k-point, spin-polarised): 19 s on 4 vCPUs (AMD EPYC).", "r²SCAN single point with band energies, 2 runs (240 atoms, 30 k-points, bands at 14 k-points, spin-polarised, cell with vacuum): 60 to 71 min each on 32 vCPUs (Intel Xeon).", "HSE06 single point with band energies (40 atoms, 3×3×3 k-mesh, bands at 3 k-points, spin-polarised): 82 s on 32 vCPUs (AMD EPYC).", "HSE06 single point, 2 runs (80 atoms, 6 k-points, spin-polarised, cell with vacuum): 19 to 25 min each on 16 vCPUs (AMD EPYC).", "HSE06 single point, 2 runs (80 atoms, 9 k-points, spin-polarised, cell with vacuum): 12 min each on 32 vCPUs (AMD EPYC).", "r²SCAN single point, with its SCF unconverged (120 atoms, 12 k-points, spin-polarised, cell with vacuum): 50 min on 16 vCPUs (AMD EPYC).", "r²SCAN single point (120 atoms, 12 k-points, spin-polarised, cell with vacuum): 2.1 h on 32 vCPUs (AMD EPYC).", "Together these used 523 vCPU-hours.", "These runs were for 6 cuts of its faces together."]}}